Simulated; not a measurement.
{"formula": "Ba3Sc2Ge4O14", "space_group": "C2", "property": "dielectric response", "method": {"name": "r²SCAN perturbation theory, at 0 K", "program": "dft", "known_error": "In our tests against measurements, in r²SCAN, electronic permittivities under 5, in transition metals' compounds, were typically 10% off (4 crystals), and static ones under 20 were 4% off (85, mostly measured at room temperature)."}, "notes": ["The indices and the reflectance, at normal incidence, hold well below the gap and above the vibrations, and the polarisability is by Clausius and Mossotti's relation. A single permittivity is a mean over directions, and the single index and the reflectance follow from the mean electronic permittivity. The principal indices are listed lowest first, and the birefringence is their spread.", "Tensors have x along a and y in the plane of a and b, and a Born tensor is that of the atom at its site's listed position, with a row for each direction of the field. An element's sites are numbered in the structure's order.", "The listed frequencies are harmonic, at Γ and transverse, with each degenerate set given once. Stability away from Γ wasn't calculated.", "The static permittivity is for a cell that keeps its shape, so it leaves out any part from a piezoelectric strain.", "The remaining notes are on the crystal's structure and ground state.", "The gap in r²SCAN is typically 20 to 30% too narrow, by our tests."], "structure": {"cell": {"a": 15.1, "b": 8.331, "c": 5.438, "beta": 91.66}, "sites": [["Ba", "2a", 0, 0, 0], ["Ba", "4c", 0.209, 0.6665, 0.9862], ["Sc", "2a", 0, 0.4537, 0], ["Sc", "2b", 0, 0.6641, 0.5], ["Ge", "4c", 0.1258, 0.3338, 0.4705], ["Ge", "4c", 0.1683, 0.9588, 0.5112], ["O", "4c", 0.0612, 0.2683, 0.224], ["O", "4c", 0.0673, 0.6162, 0.199], ["O", "4c", 0.0881, 0.8417, 0.6478], ["O", "4c", 0.0917, 0.4733, 0.687], ["O", "4c", 0.1575, 0.156, 0.6421], ["O", "4c", 0.1746, 0.9543, 0.1981], ["O", "4c", 0.2288, 0.3985, 0.3406]], "relaxed_in": "r²SCAN", "starting_structure": "a guess, made by putting other elements into another crystal's structure, and relaxing or resizing it with learned potentials"}, "values": {"static_permittivity": 12.5, "electronic_permittivity": 3.39, "ionic_permittivity": 9.12, "refractive_index": 1.84, "principal_refractive_indices": [1.828, 1.829, 1.866], "birefringence": 0.038, "reflectance_below_the_gap": 0.088, "electronic_polarisability_Å3_per_formula_unit": 36.2, "static_permittivity_tensor": [[12.2, 0, 1.7], [0, 11.5, 0], [1.7, 0, 13.9]], "electronic_permittivity_tensor": [[3.37, 0, -0.05], [0, 3.34, 0], [-0.05, 0, 3.46]], "born_charges_e": [{"site": "Ba1", "mean": 2.77, "tensor": [[2.74, 0, 0.03], [0, 2.9, 0], [0.12, 0, 2.66]]}, {"site": "Ba2", "mean": 2.72, "tensor": [[2.92, -0.02, -0.27], [0.04, 2.54, -0.04], [-0.23, 0.08, 2.7]]}, {"site": "Sc1", "mean": 3.69, "tensor": [[3.08, 0, 0.38], [0, 3.26, 0], [0.61, 0, 4.73]]}, {"site": "Sc2", "mean": 3.71, "tensor": [[3.55, 0, -0.08], [0, 3.51, 0], [-0.94, 0, 4.07]]}, {"site": "Ge1", "mean": 3.42, "tensor": [[3.59, -0.32, -0.12], [-0.32, 3.57, -0.38], [0.12, 0.16, 3.1]]}, {"site": "Ge2", "mean": 3.23, "tensor": [[3.29, 0.06, 0.05], [0.04, 3.38, 0.02], [-0.03, -0.17, 3.02]]}, {"site": "O1", "mean": -2.0, "tensor": [[-1.79, 0.13, -0.69], [0.12, -2.07, 0.07], [-0.61, 0, -2.14]]}, {"site": "O2", "mean": -2.5, "tensor": [[-2.48, -0.29, 0.51], [-0.34, -1.98, -0.41], [0.54, -0.7, -3.05]]}, {"site": "O3", "mean": -2.06, "tensor": [[-2.26, -0.66, 0.12], [-0.65, -2.17, -0.07], [0.15, -0.03, -1.75]]}, {"site": "O4", "mean": -2.0, "tensor": [[-1.88, 0.38, 0.32], [0.37, -1.86, -0.32], [0.28, -0.36, -2.25]]}, {"site": "O5", "mean": -1.98, "tensor": [[-1.43, 0.34, -0.2], [0.35, -2.91, 0.12], [-0.22, 0.12, -1.6]]}, {"site": "O6", "mean": -1.89, "tensor": [[-1.73, -0.15, 0.06], [-0.05, -1.75, -0.08], [0.14, -0.03, -2.17]]}, {"site": "O7", "mean": -2.02, "tensor": [[-2.9, -0.37, 0.04], [-0.42, -1.58, -0.03], [-0.04, -0.13, -1.59]]}], "infrared_active_frequencies_cm-1": [68, 78, 84, 89, 90, 99, 101, 110, 115, 121, 128, 131, 142, 148, 155, 162, 174, 187, 188, 189, 207, 208, 231, 236, 238, 246, 262, 266, 268, 271, 288, 296, 300, 315, 322, 328, 339, 340, 354, 359, 365, 384, 394, 394, 434, 460, 466, 483, 495, 523, 526, 537, 561, 610, 706, 707, 728, 736, 762, 784, 790, 798, 800, 801, 818, 830], "permittivity_that_each_adds": [1.45, 0.54, 0.32, 0.03, 0.13, 0.02, 0.29, 0.53, 0.08, 0.23, 0.04, 0.07, 0.12, 0.23, 0.01, 0.12, 0.4, 0.03, 0.02, 0.08, 0.35, 0.03, 0.08, 0.03, 0.29, 0.08, 0.05, 0.08, 0.0, 0.02, 0.63, 0.02, 0.32, 0.02, 0.13, 0.42, 0.03, 0.1, 0.08, 0.03, 0.06, 0.14, 0.07, 0.06, 0.06, 0.29, 0.01, 0.06, 0.0, 0.0, 0.1, 0.03, 0.18, 0.06, 0.11, 0.05, 0.12, 0.04, 0.06, 0.0, 0.07, 0.01, 0.0, 0.0, 0.01, 0.0], "other_optical_frequencies_cm-1": [], "highest_polar_longitudinal_frequency_cm-1": 849}, "ground_state": {"method": "r²SCAN", "program": "dft", "energy_above_hull_meV_per_atom": 1, "magnetic_order": "none"}, "notes_on_the_results": {"notes": ["Of the 9.12 that the ions add to the mean permittivity, 1.45 comes from the vibration at 68 cm⁻¹ (kinetic energy 63% O, 19% Ba and 10% Sc). The polar vibrations' mean frequency, weighted by what each adds and taken over inverse squares, is 118 cm⁻¹.", "The lowest optical vibration's kinetic energy is 63% O, 19% Ba and 10% Sc, and the highest one's 95% O."]}, "run_times": {"this_property": ["r²SCAN DFPT Γ-point phonons, permittivity and Born charges with their ground state (23 atoms, 30 k-points, further k-points of its own for the field's response): 1.7 min on 16 vCPUs (Intel Xeon)."]}}